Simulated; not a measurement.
{"material": "amorphous SiO₂/largely crystalline HfO₂ with an oxide layer of 75% Ga and 25% Te", "family": "dipole layers between amorphous silica and largely crystalline hafnia", "design": {"dopant": "Te", "codopant": "Ga", "share": 75}, "added_cations_1e14_per_cm2": {"Ga": 5.44, "Te": 1.81}, "method": "Learned potentials made this structure. NEP89 quenched the two films, and PET-MAD relaxed them, and then, with every mass set to 25 u, melted the middle of the stack at 5000 K, held it at 3200 K for 4.5 ps, cooled it to 1400 K in 9 ps and then to 100 K, and relaxed it. r²SCAN at 500 eV (PAW, Γ point, dipole correction) then relaxed it for up to 12 steps, towards 0.12 eV/Å. Atoms tagged 0 stayed where the potentials put them, and those tagged 2 moved as one body. The undoped stacks' and crystalline oxides' values were calculated beforehand in the DFT code, with the same PAW files. A threshold shift is the vacuum step of a blank, which is the same stack with a layer of HfO₂, less this stack's.", "check_against_measurements": "This method missed its check: for six elements, differences between mean shifts were 0.32 V off, where 0.25 was allowed and predicting no change gives 0.44. That supports a large change's direction, and not its size. The other quantities are unchecked. No measured shift was compared for Ga. No measured shift was compared for Te.", "limits": "There is no silicon channel, gate metal or fixed charge, and the layer was put at the interface by hand. The potentials have no explicit long-range electrostatics. PET-MAD's energies favour large dipoles more than r²SCAN's do, so it probably exaggerates differences between layers. The slab's free faces can set its gap. The melt's height is fixed by an assumed volume for each oxide, which the added thickness mostly repeats.", "note": "This is one small glass. Its step scatters from glass to glass by 0.6 to 1.2 V, depending on the layer, so only the mean of many is a prediction. A state's shares are as the DFT code divides it among the atoms, and another division would give other shares.", "zero_of_the_shifts": "The blank only adds HfO₂ to HfO₂, which should shift nothing, yet its vacuum step lies 0.26 ± 0.05 V from that of the stack with no layer, for an unknown cause. So the zero of these shifts is unsure by about that much, and those from the blank were mostly more negative than the measured ones. This layer's mean shift is negative from the blank and positive from the stack with no layer, so the calculation doesn't show which way it moves a threshold.", "threshold_shift_of_all_cells_V": {"mean": -0.071, "standard_error": 0.067, "cells": 128, "mean_from_the_stack_with_no_layer": 0.193}, "r2SCAN": {"vacuum_step_hafnia_less_silica_eV": -1.514, "slab_gap_eV": 3.924, "highest_filled_state_shares": {"O": 0.75, "Si": 0.01, "Hf": 0.03, "Ga": 0.01, "Te": 0.2}, "lowest_empty_state_shares": {"O": 0.51, "Si": 0.01, "Hf": 0.19, "Ga": 0.25, "Te": 0.05}, "threshold_shift_V": 0.548, "largest_force_left_eV_per_angstrom": 0.171, "dopants": {"Ga": {"effective_coordination_number": 4.15, "oxygen_bond_angstrom": 1.873, "share_of_its_oxygens_on_Si": 0.32, "share_of_its_oxygens_on_Hf": 0.59}, "Te": {"effective_coordination_number": 3.31, "oxygen_bond_angstrom": 1.91, "share_of_its_oxygens_on_Si": 0.29, "share_of_its_oxygens_on_Hf": 0.43}}, "Si_O_Si_bridges": 43, "oxygens_on_one_Si": 10, "O_O_bonds": 0}, "HSE06_on_that_structure": {"vacuum_step_hafnia_less_silica_eV": -1.572, "slab_gap_eV": 4.871}, "structure_from_the_learned_potentials": {"cell_angstrom": [10.5, 10.5, 29.0], "elements": "O Si Si Si O O O Si O O O O O O O Si O O Si Si O O Si O O Si O O Si O Si O Si O Si O O O Si O O O O O Si Si O O O Si O O O O Si O O Si O O O O O Si O Si O Si Si Si O O O O Hf O O O Hf Hf O Hf O Hf Hf O O Hf O O O O Hf O O O O Hf Hf O O O Hf O O Hf O O O O Hf O Hf Hf O O Hf Hf Hf O O O O O O O O O Hf O O Hf Hf Hf Hf O O O O Hf O O O O O O O O Ga O O O Te Ga O O Ga Ga O Ga O Te O O Ga", "tags": "000101011001010100111011011100010111100000010000100101010111101011000101121212111112222212121112122222221121222112121211212212111121221211222111111111111111111111111", "positions_angstrom": [[7.743, 0.365, 5.659], [9.655, 6.299, 8.277], [7.18, 1.645, 6.534], [8.805, 5.913, 11.252], [1.966, 5.513, 5.861], [2.643, 4.158, 9.681], [10.245, 7.582, 7.492], [1.925, 9.093, 10.384], [1.525, 0.032, 11.003], [6.762, 8.245, 5.464], [7.498, 1.3, 8.112], [1.394, 3.17, 15.87], [8.402, 5.485, 7.627], [6.198, 3.986, 16.282], [0.429, 5.288, 8.199], [0.384, 3.844, 14.8], [3.124, 0.401, 6.885], [3.268, 7.054, 7.623], [2.572, 5.408, 13.54], [3.757, 7.884, 12.413], [9.457, 4.475, 11.711], [9.973, 4.476, 5.907], [9.731, 2.899, 12.026], [6.564, 0.157, 12.564], [5.882, 6.712, 7.452], [10.147, 8.527, 12.273], [7.258, 5.682, 11.424], [7.423, 10.323, 10.202], [1.796, 0.036, 7.755], [5.55, 1.588, 6.334], [4.544, 6.226, 8.21], [0.65, 8.269, 11.001], [3.195, 3.532, 8.302], [9.254, 6.495, 9.816], [3.211, 3.669, 11.116], [9.124, 9.782, 12.082], [2.361, 4.466, 12.238], [1.057, 1.199, 8.65], [6.973, 10.341, 8.661], [4.412, 6.795, 5.325], [4.245, 4.676, 7.827], [9.366, 8.758, 5.473], [4.045, 2.17, 8.41], [7.338, 6.217, 15.048], [7.913, 9.271, 6.053], [8.308, 4.665, 6.23], [7.144, 5.593, 5.426], [2.264, 9.379, 8.8], [4.774, 3.96, 11.363], [2.872, 6.86, 6.045], [5.365, 10.351, 8.303], [4.778, 6.455, 9.771], [7.734, 9.245, 7.702], [3.242, 8.359, 10.968], [6.051, 6.814, 5.84], [0.224, 2.367, 10.879], [7.751, 3.126, 6.204], [7.919, 0.297, 11.686], [0.75, 5.669, 18.076], [4.175, 9.245, 13.161], [4.876, 0.689, 14.496], [1.903, 3.441, 7.29], [9.275, 7.129, 12.271], [0.908, 4.65, 6.766], [5.124, 6.935, 12.572], [5.55, 9.994, 13.653], [0.64, 10.018, 6.784], [0.274, 8.526, 6.293], [4.538, 0.976, 7.452], [1.426, 1.478, 10.3], [1.712, 7.989, 5.655], [10.393, 2.896, 13.553], [3.335, 7.351, 19.016], [1.986, 5.701, 21.854], [9.632, 2.276, 19.561], [9.959, 2.206, 21.647], [0.325, 8.728, 13.764], [1.987, 9.202, 21.857], [4.36, 2.176, 19.585], [4.402, 5.591, 19.49], [2.801, 2.096, 10.973], [9.709, 5.7, 19.521], [1.139, 5.212, 14.306], [3.452, 9.2, 23.254], [6.117, 0.457, 22.152], [7.232, 2.208, 21.855], [4.704, 5.706, 21.67], [6.117, 7.455, 22.153], [5.784, 2.233, 18.257], [4.747, 0.454, 23.627], [3.196, 3.882, 19.77], [7.563, 3.957, 23.671], [9.623, 9.234, 19.531], [5.793, 4.012, 20.001], [3.253, 0.455, 19.89], [7.229, 9.207, 21.857], [3.324, 9.629, 17.825], [3.452, 2.2, 23.254], [8.709, 2.205, 23.235], [10.001, 7.456, 23.602], [7.561, 0.458, 23.67], [9.958, 5.705, 21.647], [3.451, 5.7, 23.252], [4.704, 9.206, 21.671], [8.568, 7.46, 19.876], [1.797, 0.402, 18.394], [2.304, 7.45, 23.671], [0.578, 0.32, 20.015], [2.304, 3.95, 23.67], [4.748, 7.452, 23.628], [0.872, 0.451, 22.135], [4.182, 2.757, 15.614], [0.778, 8.926, 15.738], [0.872, 3.95, 22.132], [3.404, 4.976, 17.558], [2.304, 0.45, 23.675], [7.045, 4.004, 18.287], [8.709, 5.704, 23.235], [1.775, 3.852, 18.249], [0.565, 2.131, 18.169], [10.003, 3.952, 23.603], [9.562, 4.5, 15.565], [10.0, 0.455, 23.603], [4.748, 3.954, 23.628], [5.778, 7.498, 20.046], [4.705, 2.207, 21.671], [5.848, 0.279, 19.862], [8.578, 0.524, 19.731], [4.49, 9.245, 19.536], [3.002, 2.058, 17.86], [1.987, 2.199, 21.856], [7.123, 7.419, 18.447], [0.872, 7.452, 22.132], [8.708, 9.205, 23.235], [7.154, 0.636, 18.176], [7.231, 5.706, 21.856], [0.594, 7.514, 19.933], [0.566, 3.967, 19.972], [7.562, 7.455, 23.669], [6.117, 3.956, 22.153], [9.957, 9.205, 21.647], [4.777, 6.883, 15.791], [0.503, 9.208, 17.895], [8.536, 4.016, 19.807], [6.417, 8.89, 14.44], [2.163, 7.707, 16.436], [8.299, 5.75, 17.995], [5.816, 5.785, 18.128], [5.917, 7.168, 14.364], [9.732, 7.571, 16.103], [5.596, 8.745, 17.809], [8.465, 1.84, 11.935], [9.196, 6.289, 14.805], [2.687, 1.804, 15.938], [8.111, 9.226, 18.058], [6.823, 0.989, 16.183], [5.515, 5.605, 11.157], [4.515, 4.919, 16.089], [2.611, 6.997, 13.139], [4.019, 8.13, 16.907], [8.288, 2.332, 17.976], [5.984, 2.271, 15.081], [3.858, 4.966, 14.359], [1.682, 0.265, 16.019], [1.575, 7.344, 18.314]]}, "structure_after_r2SCAN": {"cell_angstrom": [10.5, 10.5, 29.0], "elements": "O Si Si Si O O O Si O O O O O O O Si O O Si Si O O Si O O Si O O Si O Si O Si O Si O O O Si O O O O O Si Si O O O Si O O O O Si O O Si O O O O O Si O Si O Si Si Si O O O O Hf O O O Hf Hf O Hf O Hf Hf O O Hf O O O O Hf O O O O Hf Hf O O O Hf O O Hf O O O O Hf O Hf Hf O O Hf Hf Hf O O O O O O O O O Hf O O Hf Hf Hf Hf O O O O Hf O O O O O O O O Ga O O O Te Ga O O Ga Ga O Ga O Te O O Ga", "tags": "000101011001010100111011011100010111100000010000100101010111101011000101121212111112222212121112122222221121222112121211212212111121221211222111111111111111111111111", "positions_angstrom": [[7.743, 0.365, 5.659], [9.655, 6.299, 8.277], [7.18, 1.645, 6.534], [8.693, 5.805, 11.184], [1.966, 5.513, 5.861], [2.628, 4.167, 9.67], [10.245, 7.582, 7.492], [1.723, 8.988, 10.295], [1.612, -0.07, 11.008], [6.762, 8.245, 5.464], [7.498, 1.3, 8.112], [0.451, 3.138, 15.946], [8.402, 5.485, 7.627], [5.104, 3.684, 16.375], [0.429, 5.288, 8.199], [-0.28, 3.866, 14.694], [3.124, 0.401, 6.885], [3.268, 7.054, 7.623], [2.077, 5.315, 13.551], [3.361, 7.596, 12.229], [9.209, 4.274, 11.439], [9.973, 4.476, 5.907], [9.457, 2.735, 11.903], [6.298, 0.013, 12.546], [5.882, 6.712, 7.452], [9.926, 8.419, 12.194], [7.14, 5.754, 11.518], [7.31, 10.203, 10.197], [1.796, 0.036, 7.755], [5.55, 1.588, 6.334], [4.544, 6.226, 8.21], [0.27, 8.423, 10.798], [3.195, 3.532, 8.302], [9.144, 6.459, 9.784], [3.049, 3.659, 11.143], [8.771, 9.566, 12.181], [2.091, 4.431, 12.196], [1.057, 1.199, 8.65], [6.973, 10.341, 8.661], [4.412, 6.795, 5.325], [4.245, 4.676, 7.827], [9.366, 8.758, 5.473], [4.045, 2.17, 8.41], [6.402, 5.976, 15.236], [7.913, 9.271, 6.053], [8.308, 4.665, 6.23], [7.144, 5.593, 5.426], [2.264, 9.379, 8.8], [4.607, 3.898, 11.466], [2.872, 6.86, 6.045], [5.365, 10.351, 8.303], [4.81, 6.409, 9.77], [7.734, 9.245, 7.702], [2.748, 7.832, 10.77], [6.051, 6.814, 5.84], [0.043, 2.095, 10.91], [7.751, 3.126, 6.204], [7.665, 0.146, 11.708], [-0.38, 5.486, 18.062], [3.903, 9.048, 12.61], [4.25, 0.423, 14.12], [1.903, 3.441, 7.29], [9.344, 6.89, 12.237], [0.908, 4.65, 6.766], [4.657, 6.609, 12.578], [5.119, 9.786, 13.404], [0.64, 10.018, 6.784], [0.274, 8.526, 6.293], [4.538, 0.976, 7.452], [1.352, 1.37, 10.326], [1.712, 7.989, 5.655], [9.945, 2.823, 13.473], [2.149, 7.183, 19.099], [0.753, 5.445, 21.85], [8.472, 2.003, 19.536], [8.726, 1.95, 21.643], [0.101, 8.663, 13.667], [0.754, 8.946, 21.852], [3.168, 1.956, 19.589], [3.228, 5.391, 19.484], [2.643, 2.1, 10.994], [8.555, 5.445, 19.52], [0.577, 5.144, 14.183], [2.219, 8.944, 23.25], [4.884, 0.201, 22.148], [5.999, 1.952, 21.85], [3.471, 5.45, 21.666], [4.884, 7.199, 22.148], [4.644, 1.951, 18.325], [3.514, 0.198, 23.622], [2.013, 3.682, 19.773], [6.33, 3.701, 23.667], [8.479, 8.964, 19.516], [4.596, 3.81, 19.983], [2.045, 0.227, 19.902], [5.996, 8.951, 21.853], [2.264, 9.529, 17.787], [2.219, 1.944, 23.25], [7.476, 1.949, 23.231], [8.768, 7.2, 23.597], [6.328, 0.202, 23.666], [8.725, 5.449, 21.643], [2.218, 5.444, 23.248], [3.471, 8.95, 21.667], [7.387, 7.21, 19.888], [0.633, 0.198, 18.381], [1.071, 7.194, 23.666], [-0.624, 0.088, 19.986], [1.071, 3.694, 23.666], [3.515, 7.196, 23.623], [-0.36, 0.195, 22.131], [3.131, 2.279, 15.409], [-0.098, 8.735, 15.637], [-0.361, 3.694, 22.128], [2.303, 4.793, 17.567], [1.071, 0.194, 23.671], [5.907, 3.7, 18.326], [7.476, 5.448, 23.23], [0.64, 3.671, 18.22], [-0.568, 1.917, 18.147], [8.77, 3.696, 23.599], [8.805, 4.513, 15.267], [8.767, 0.199, 23.598], [3.515, 3.698, 23.624], [4.595, 7.212, 20.03], [3.472, 1.951, 21.667], [4.66, 0.027, 19.917], [7.394, 0.24, 19.717], [3.297, 9.02, 19.559], [1.884, 1.868, 17.868], [0.754, 1.943, 21.852], [5.992, 7.175, 18.45], [-0.361, 7.196, 22.128], [7.475, 8.949, 23.23], [5.962, 0.321, 18.204], [5.998, 5.45, 21.851], [-0.597, 7.248, 19.95], [-0.615, 3.736, 19.944], [6.329, 7.199, 23.665], [4.884, 3.7, 22.149], [8.724, 8.949, 21.643], [3.888, 6.909, 15.817], [-0.523, 8.902, 17.913], [7.377, 3.739, 19.823], [5.825, 8.646, 14.306], [1.216, 7.514, 16.423], [7.149, 5.488, 18.024], [4.636, 5.568, 18.046], [5.092, 7.001, 14.439], [8.816, 7.449, 15.713], [4.517, 8.62, 17.89], [8.195, 1.689, 11.852], [8.121, 6.158, 14.541], [1.594, 1.636, 15.985], [7.038, 8.928, 18.017], [5.634, 0.707, 16.236], [5.409, 5.495, 11.179], [3.674, 4.942, 16.303], [2.224, 6.904, 13.162], [2.991, 8.116, 16.835], [7.127, 2.045, 17.98], [4.96, 2.004, 15.05], [3.236, 4.808, 14.516], [0.543, 0.131, 16.07], [0.439, 7.166, 18.31]]}, "run_times": ["melt and quench of 2 cells with the learned potential PET-MAD, 64 runs (165 atoms): 2,039 to 6,008 s each on 4 vCPUs (AMD EPYC, Intel Xeon).", "r²SCAN relaxation, 128 runs (165 atoms): 120 to 684 s each on 16 vCPUs (AMD EPYC, Intel Xeon).", "HSE06 single point, 4 runs (165 atoms): 611 to 783 s each on 16 vCPUs (AMD EPYC)."]}